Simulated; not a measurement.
{"formula": "KNaY2F8", "space_group": "Pmmm", "property": "spin–orbit splittings at the band edges", "method": {"name": "r²SCAN with spin–orbit coupling", "program": "dft", "known_error": "In our tests on 11 semiconductors with no atom heavier than tellurium, r²SCAN's split-off energies were typically 5% under the measured ones (in Carrier and Wei, arXiv:cond-mat/0403409), while its gaps are usually too narrow, and its spin splittings have had only one test against measurement (Sakano et al., arXiv:1205.3005)."}, "notes": ["The bands, and so the gap, were made self-consistent with spin–orbit coupling, with no atom moved.", "The crystal has an inversion, which with time reversal keeps every level twofold, so no band's spins are split.", "Coordinates of k are in the reciprocal axes of the conventional cell.", "The remaining notes are on the crystal's structure and ground state.", "The gap of a halide in r²SCAN is typically 25 to 35% too narrow, by our tests."], "values": {"r²SCAN_gap_without_the_coupling_eV": 7.52, "r²SCAN_gap_with_the_coupling_eV": 7.52, "valence_top_at": "zone-boundary point k = (0.5, 0, 0)", "conduction_bottom_at": "Γ", "valence_spin_splitting_meV": 0, "valence_spin_splitting_coefficient_α_eV_Å": 0, "conduction_spin_splitting_meV": 0, "conduction_spin_splitting_coefficient_α_eV_Å": 0}, "structure": {"cell": {"a": 3.829, "b": 5.823, "c": 7.636}, "sites": [["K", "1a", 0, 0, 0], ["Na", "1c", 0, 0, 0.5], ["Y", "2t", 0.5, 0.5, 0.2544], ["F", "2o", 0.5, 0.2904, 0], ["F", "2p", 0.5, 0.2759, 0.5], ["F", "4u", 0, 0.2833, 0.2605]], "relaxed_in": "r²SCAN", "starting_structure": "a calculated one from the Alexandria database"}, "ground_state": {"method": "r²SCAN", "program": "dft", "energy_above_hull_meV_per_atom": 37, "magnetic_order": "none"}, "notes_on_the_results": {"notes": ["Without the coupling, neither edge is a threefold level that lies clear of the other bands, so no split-off energy is given."]}, "run_times": {"this_property": ["r²SCAN+SOC single point with band energies (12 atoms, 48 k-points, with a search for the band edges over many further k-points): 10 s on 16 vCPUs (Intel Xeon)."]}}